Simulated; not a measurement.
{"formula": "GaAl3P4", "space_group": "P-43m", "property": "a dopant's or impurity's charge states, levels and formation energy", "of": {"defect": "Sn on P's site"}, "series": ["Guests on P's site in GaAl3P4 (P-43m)", "Sn on P's site in different crystals"], "results": {"r²SCAN": {"method": {"name": "r²SCAN supercell at one k-point, searched from several starting structures in PBEsol, corrected for its size, and set against HSE06's band edges, with the energies of the states that are stable or nearly so from a larger supercell of 96 atoms", "program": "VASP 6.6.1 for the supercells and the alignment of the band edges, and our DFT code for the host's permittivities, gap in HSE06 and competing phases, with our own scripts for the search, the relaxations and the size correction", "known_error": "As it's run here, 23 levels of single acceptors were 0.20 eV from measured ones on average, or 48% of their mean depth, and mostly too deep. It gave no value for 1 more, which may be the harder ones. The tests of the method as it's run here weren't blind: the calculation, and our rules for which values count, were refined after results on those cases had been seen, though nothing was fitted to them. With earlier builds and no larger supercell, a blind test missed our pass mark on 15 acceptors, whose depths were 0.20 eV from measured ones on average (75% of the mean depth), and mostly too large. Localised holes have come out as much as 0.8 eV too deep, which for Zn in Ga₂O₃ was 108% of the measured depth. Formation energies were checked only for 8 interstitial 3d metals in Si, and were 0.43 eV (16%) from measured ones on average, and mostly too low.", "formation_energies": "They are VASP's, all raised by 0.01 eV, which is our DFT code's difference from it on single points at a charge of −1, each with its own elements. That is because VASP's PAW files here are lighter."}, "values": {"host_band_gap_in_HSE06_eV": 2.31, "stable_charges": [2, 1, 0, -1], "transition_levels": [{"charges": "+2/+1", "above_valence_band_eV": 0.12, "below_conduction_band_eV": 2.19}, {"charges": "+1/0", "above_valence_band_eV": null, "below_conduction_band_eV": null}, {"charges": "0/-1", "rests_on": "the carrier's orbital in the distorted cell without it, which avoids self-interaction", "above_valence_band_eV": 1.13, "below_conduction_band_eV": 1.18, "kind": "hole localised at the defect"}], "formation_energy_with_fermi_level_at_valence_band_top_eV": {"+3": 1.97, "+2": 1.54, "+1": 1.66, "0": 2.25, "-1": 3.37}, "formation_energy_with_fermi_level_in_mid_gap_eV": 2.22, "growth_for_these_energies": {"favours_the_defect": "most", "chemical_potentials_from_elements_at_0_K_eV": {"Sn": 0.0, "P": -1.05}, "in_equilibrium_with": ["elemental Ga", "elemental Sn", "solid GaP from the Materials Project"]}, "unpaired_electrons": {"+2": null, "+1": 2, "0": 1, "-1": 0}}, "bader_charges": {"method": "Bader's partition of r²SCAN's density in our DFT code, on VASP's structures and spins, in units of e. They are usually much smaller than formal charges.", "by_the_cell's_charge": {"+2": {"guest": -0.52, "atom_that_it_replaces": -1.89, "nearest_neighbours": [{"element": "Ga", "count": 1, "mean_charge": 0.74, "in_the_perfect_crystal": 0.93}, {"element": "Al", "count": 3, "mean_charge": 2.08, "in_the_perfect_crystal": 2.21}]}, "+1": {"guest": -0.97, "atom_that_it_replaces": -1.89, "nearest_neighbours": [{"element": "Ga", "count": 1, "mean_charge": 0.72, "in_the_perfect_crystal": 0.93}, {"element": "Al", "count": 3, "mean_charge": 2.09, "in_the_perfect_crystal": 2.21}]}, "−1": {"guest": -1.65, "atom_that_it_replaces": -1.89, "nearest_neighbours": [{"element": "Ga", "count": 1, "mean_charge": 0.64, "in_the_perfect_crystal": 0.93}, {"element": "Al", "count": 3, "mean_charge": 2.09, "in_the_perfect_crystal": 2.21}]}}}, "second_code": {"method": "Our DFT code repeated the stable states in r²SCAN as single points on VASP's structures and spins, with its own PAW files and its own energies of the elements. It then searched each for a lower electronic state, with the spin free and the atoms held. The structures, the band edges, any change in a larger supercell and any hydrogen-like estimate are taken from the first calculation, so those aren't checked. For a localised carrier only the closed shell at its structure was repeated, since its energy is taken from that.", "levels_above_valence_band": {"(+2/+1)": {"VASP_eV": 0.12, "dft_eV": 0.12, "difference_as_percent_of_the_gap": 0.3}, "(0/−1)": {"VASP_eV": 1.13, "dft_eV": 1.12, "difference_as_percent_of_the_gap": -0.4}}, "formation_energy_from_the_elements_in_mid_gap": {"VASP_eV": 3.26, "dft_eV": 3.27, "difference_as_percent": 0.2}, "search_by_charge": {"+2": "It found no state more than 0.05 eV lower.", "+1": "It found no state more than 0.05 eV lower.", "−1": "It found no state more than 0.05 eV lower."}}}, "HSE06": {"method": {"name": "HSE06 supercell at one k-point, with the atoms relaxed from where r²SCAN left them after a search in PBEsol, and corrected for its size, with r²SCAN's changes of energy in a larger supercell of 96 atoms", "program": "Our DFT code, after the semilocal runs in VASP 6.6.1, with our own scripts for the search, the relaxations and the size correction", "known_error": "As it's run here, 22 levels of single acceptors were 0.12 eV from measured ones on average, or 29% of their mean depth. It gave no value for 2 more, which may be the harder ones. The tests of the method as it's run here weren't blind: the calculation, and our rules for which values count, were refined after results on those cases had been seen, though nothing was fitted to them. It usually binds a localised hole less deeply than the study in r²SCAN does."}, "values": {"host_band_gap_eV": 2.31, "stable_charges": [2, 1, 0, -1], "transition_levels": [{"charges": "+2/+1", "above_valence_band_eV": 0.06, "below_conduction_band_eV": 2.24}, {"charges": "+1/0", "above_valence_band_eV": 0.51, "below_conduction_band_eV": 1.8}, {"charges": "0/-1", "above_valence_band_eV": 1.06, "below_conduction_band_eV": 1.24}], "capture_of_a_carrier": {"charge_before": 0, "captures": "electron", "zero_phonon_line_eV": 1.24, "relaxation_energy_eV": 0.34, "mean_phonon_energy_meV": 39, "huang_rhys_factor": 8.6, "classical_barrier_to_nonradiative_capture_eV": 0.61, "emission_peak_if_radiative_eV": 0.91, "emission_width_at_300_K_eV": 0.34}}}, "DD-RSH-CAM": {"method": {"name": "DD-RSH-CAM supercell at one k-point, with the atoms relaxed from where r²SCAN left them after a search in PBEsol, and corrected for its size, with r²SCAN's changes of energy in a larger supercell of 96 atoms", "program": "Our DFT code, after the semilocal runs in VASP 6.6.1, with our own scripts for the search, the relaxations and the size correction", "known_error": "As it's run here, 20 levels of single acceptors were 0.53 eV from measured ones on average, or 122% of their mean depth, and mostly too deep. We count that as a miss. It gave no value for 4 more, which may be the harder ones. The tests of the method as it's run here weren't blind: the calculation, and our rules for which values count, were refined after results on those cases had been seen, though nothing was fitted to them. Localised holes have come out over 1 eV too deep, which for Li in MgO is over 150% of the measured depth."}, "values": {"host_band_gap_eV": 2.46, "stable_charges": [2, 1, 0, -1], "transition_levels": [{"charges": "+2/+1", "above_valence_band_eV": 0.18, "below_conduction_band_eV": 2.28}, {"charges": "+1/0", "above_valence_band_eV": 0.64, "below_conduction_band_eV": 1.82}, {"charges": "0/-1", "above_valence_band_eV": 1.18, "below_conduction_band_eV": 1.29}]}}}, "formation_energy_from_the_elements_in_mid_gap": {"about": "The guest comes from its element at 0 K, and any atom that it replaces returns to its own, so no compound limits their chemical potentials. The Fermi level is in the middle of HSE06's gap, and each method has its own lowest charge there. The elements have r²SCAN's structures and magnetic orders in each method, but for weak moments and moves worth under 0.05 eV, and any change that r²SCAN found in a larger supercell is added in each. Unless it's noted otherwise, the r²SCAN and rev-vdW-DF2 values are VASP's, shifted by our DFT code's difference from it on single points in r²SCAN. The HSE06 value comes from the same code and supercells as its levels, with no dispersion forces. The rev-vdW-DF2 value comes from single points in VASP on r²SCAN's structures and spins, at each charge within 0.5 eV of the lowest in r²SCAN. HSE06's and rev-vdW-DF2's formation energies haven't been checked against measurements.", "r²SCAN": {"program": "VASP, shifted towards our DFT code", "charge": -1, "energy_eV": 3.27}, "HSE06": {"program": "our DFT code", "charge": -1, "energy_eV": 3.23, "by_charge_with_fermi_level_at_valence_band_top_eV": {"+2": 2.75, "+1": 2.81, "0": 3.32, "−1": 4.38}}, "rev-vdW-DF2": {"program": "VASP, shifted towards our DFT code", "charge": -1, "energy_eV": 3.01}, "agreement": {"on_the_sign": "they agree", "spread_eV": 0.26, "spread_as_percent_of_the_mean_size": 8}}, "explaining_quantities": {"about": "These are for the first supercell, and the charges that came out stable, except those whose energy is only an estimate. Each functional relaxes from the last one's structure, and stops once it's predicted to gain under 8 meV more (16 in r²SCAN, after its first step), so distances may be a few hundredths of an Å off its own minimum, or still the last one's. One k-point can split bonds that should be equal, by as much as 6% for a soft centre in a narrow gap, and so a splitting of that size doesn't show a real distortion. A guest's move off its site may be false too. Orbitals are Kohn–Sham ones at the supercell's one k-point, which misses the band edges, and count from that functional's own valence-band top with no correction for the cell's charge, so they aren't transition levels. The nearest atoms needn't all be bonded.", "host_band_edges_on_r²SCAN's_structure_with_the_mean_potentials_aligned": {"r²SCAN": {"valence_band_top_eV": 0.0, "conduction_band_bottom_eV": 1.94}, "HSE06": {"valence_band_top_eV": -0.29, "conduction_band_bottom_eV": 2.02}}, "host_static_permittivity_in_r²SCAN_principal_values": [10.0, 10.0, 10.0], "r²SCAN": {"moments_and_shares": "within VASP's atomic spheres", "nearest_atoms_of_the_replaced_atom_Å": {"Al": [2.37, 2.37, 2.37], "Ga": [2.37]}, "by_charge": {"+2": {"is_settled": false, "no_atom_moved_in_this_functional": true, "nearest_atoms_Å": {"Ga": [2.7], "Al": [2.74, 2.75, 2.75]}, "guest_off_its_site_Å": 0.02, "largest_move_of_a_host_atom_Å": 0.38, "the_cell's_moment_μB": 3, "highest_filled_orbital": {"eV": -0.29, "percent_on_the_guest": 28}, "lowest_empty_orbital": {"eV": 0.44, "percent_on_the_guest": 40}}, "+1": {"no_atom_moved_in_this_functional": true, "nearest_atoms_Å": {"Al": [2.64, 2.64, 2.69], "Ga": [2.65]}, "guest_off_its_site_Å": 0.03, "largest_move_of_a_host_atom_Å": 0.31, "the_cell's_moment_μB": 2, "moment_on_the_guest_μB": 0.48, "highest_filled_orbital": {"eV": 0.08, "percent_on_the_guest": 40}, "lowest_empty_orbital": {"eV": 0.56, "percent_on_the_guest": 39}}, "0": {"nearest_atoms_Å": {"Ga": [2.53], "Al": [2.54, 2.62, 2.63]}, "guest_off_its_site_Å": 0.06, "largest_move_of_a_host_atom_Å": 0.24, "percent_of_the_trapped_carrier_on_the_guest": 46}, "-1": {"no_atom_moved_in_this_functional": true, "nearest_atoms_Å": {"Ga": [2.51], "Al": [2.54, 2.54, 2.54]}, "guest_off_its_site_Å": 0.03, "largest_move_of_a_host_atom_Å": 0.19, "the_cell's_moment_μB": 0, "highest_filled_orbital": {"eV": 0.48, "percent_on_the_guest": 43}, "lowest_empty_orbital": {"eV": 2.38, "percent_on_the_guest": 2}}}}, "HSE06": {"moments_and_shares": "Hirshfeld's and Voronoi's, in our DFT code", "nearest_atoms_of_the_replaced_atom_Å": {"Al": [2.37, 2.37, 2.37], "Ga": [2.37]}, "by_charge": {"+2": {"nearest_atoms_Å": {"Ga": [2.76], "Al": [2.77, 2.78, 2.78]}, "guest_off_its_site_Å": 0.01, "largest_move_of_a_host_atom_Å": 0.41, "the_cell's_moment_μB": 3, "moment_on_the_guest_μB": 1.15, "highest_filled_orbital": {"eV": -0.22, "percent_on_the_guest": 24}, "lowest_empty_orbital": {"eV": 0.91, "percent_on_the_guest": 32}}, "+1": {"nearest_atoms_Å": {"Al": [2.63, 2.64, 2.72], "Ga": [2.7]}, "guest_off_its_site_Å": 0.05, "largest_move_of_a_host_atom_Å": 0.32, "the_cell's_moment_μB": 2, "moment_on_the_guest_μB": 0.72, "highest_filled_orbital": {"eV": 0.15, "percent_on_the_guest": 28}, "lowest_empty_orbital": {"eV": 1.02, "percent_on_the_guest": 29}}, "0": {"nearest_atoms_Å": {"Ga": [2.55], "Al": [2.55, 2.61, 2.68]}, "guest_off_its_site_Å": 0.08, "largest_move_of_a_host_atom_Å": 0.25, "the_cell's_moment_μB": 1, "moment_on_the_guest_μB": 0.37, "highest_filled_orbital": {"eV": 0.27, "percent_on_the_guest": 25}, "lowest_empty_orbital": {"eV": 1.18, "percent_on_the_guest": 30}}, "-1": {"nearest_atoms_Å": {"Al": [2.52, 2.53, 2.53], "Ga": [2.53]}, "guest_off_its_site_Å": 0.04, "largest_move_of_a_host_atom_Å": 0.17, "the_cell's_moment_μB": 0, "highest_filled_orbital": {"eV": 0.44, "percent_on_the_guest": 27}, "lowest_empty_orbital": {"eV": 2.78, "percent_on_the_guest": 1}}}}, "DD-RSH-CAM": {"moments_and_shares": "Hirshfeld's and Voronoi's, in our DFT code", "nearest_atoms_of_the_replaced_atom_Å": {"Al": [2.37, 2.37, 2.37], "Ga": [2.38]}, "by_charge": {"+2": {"nearest_atoms_Å": {"Ga": [2.77], "Al": [2.77, 2.78, 2.78]}, "guest_off_its_site_Å": 0.01, "largest_move_of_a_host_atom_Å": 0.41, "the_cell's_moment_μB": 3, "moment_on_the_guest_μB": 1.14, "highest_filled_orbital": {"eV": -0.19, "percent_on_the_guest": 24}, "lowest_empty_orbital": {"eV": 1.1, "percent_on_the_guest": 32}}, "+1": {"nearest_atoms_Å": {"Al": [2.64, 2.64, 2.72], "Ga": [2.71]}, "guest_off_its_site_Å": 0.05, "largest_move_of_a_host_atom_Å": 0.33, "the_cell's_moment_μB": 2, "moment_on_the_guest_μB": 0.72, "highest_filled_orbital": {"eV": 0.19, "percent_on_the_guest": 28}, "lowest_empty_orbital": {"eV": 1.24, "percent_on_the_guest": 29}}, "0": {"nearest_atoms_Å": {"Al": [2.56, 2.62, 2.68], "Ga": [2.56]}, "guest_off_its_site_Å": 0.08, "largest_move_of_a_host_atom_Å": 0.26, "the_cell's_moment_μB": 1, "moment_on_the_guest_μB": 0.36, "highest_filled_orbital": {"eV": 0.33, "percent_on_the_guest": 26}, "lowest_empty_orbital": {"eV": 1.38, "percent_on_the_guest": 30}}, "-1": {"no_atom_moved_in_this_functional": true, "nearest_atoms_Å": {"Ga": [2.52], "Al": [2.54, 2.54, 2.54]}, "guest_off_its_site_Å": 0.03, "largest_move_of_a_host_atom_Å": 0.19, "the_cell's_moment_μB": 0, "highest_filled_orbital": {"eV": 0.48, "percent_on_the_guest": 27}, "lowest_empty_orbital": {"eV": 2.95, "percent_on_the_guest": 1}}}}}, "structure": {"host": {"relaxed_in": "r²SCAN", "relaxed_by": "our DFT code", "cell": {"a": 5.473}, "sites": [["Ga", "1a", 0, 0, 0], ["Al", "3c", 0, 0.5, 0.5], ["P", "4e", 0.2502, 0.2502, 0.2502]], "starting_structure": "an ordered model of a disordered alloy, made by putting other elements into a structure from the Materials Project or the Crystallography Open Database and relaxing it with the learned potential PET-OMat"}, "defect_in_r²SCAN": {"supercell_vectors_Å": [[-5.473, -5.473, 5.473], [-5.473, 5.473, 5.473], [-5.473, 0.0, -10.945]], "the_16_nearest_atoms_from_the_guest_by_charge_Å": {"+2, not settled": [["Ga", -1.56, -1.55, -1.56], ["Al", 1.59, -1.57, 1.59], ["Al", -1.58, 1.6, 1.58], ["Al", 1.58, 1.6, -1.58], ["P", 0.03, -2.76, -2.77], ["P", -2.77, -0.02, 2.76], ["P", -2.78, -2.76, 0.03], ["P", 2.78, -0.01, -2.76], ["P", -0.03, -2.76, 2.77], ["P", -2.77, 0.04, -2.77], ["P", 2.79, -2.76, -0.03], ["P", 0.04, 2.78, 2.77], ["P", 2.78, 0.04, 2.77], ["P", -0.04, 2.79, -2.77], ["P", -2.77, 2.79, -0.03], ["P", 2.78, 2.78, 0.02]], "+1": [["Al", 1.61, 1.45, -1.5], ["Al", -1.6, 1.45, 1.51], ["Ga", -1.59, -1.53, -1.47], ["Al", 1.61, -1.55, 1.5], ["P", -0.01, 2.7, -2.72], ["P", 0.01, 2.69, 2.73], ["P", -0.01, -2.76, -2.72], ["P", 0.01, -2.76, 2.74], ["P", -2.79, 0.0, -2.77], ["P", -2.81, 2.76, 0.0], ["P", 2.81, 2.76, 0.01], ["P", 2.8, 0.0, 2.78], ["P", 2.83, -0.05, -2.78], ["P", -2.82, -0.05, 2.8], ["P", -2.8, -2.82, 0.05], ["P", 2.81, -2.82, -0.03]], "0": [["Ga", -1.41, -1.49, -1.48], ["Al", -1.45, 1.48, 1.48], ["Al", 1.61, 1.44, -1.48], ["Al", 1.62, -1.49, 1.44], ["P", 0.06, -2.76, 2.7], ["P", 0.05, 2.71, -2.75], ["P", -2.74, -0.02, 2.75], ["P", -2.74, 2.76, -0.01], ["P", 0.06, 2.76, 2.76], ["P", -2.73, -0.04, -2.8], ["P", -2.73, -2.81, -0.02], ["P", 0.03, -2.81, -2.8], ["P", 2.85, -0.01, 2.76], ["P", 2.85, 2.76, -0.01], ["P", 2.85, -0.03, -2.79], ["P", 2.85, -2.81, -0.04]], "-1": [["Ga", -1.44, -1.45, -1.45], ["Al", -1.49, 1.47, 1.45], ["Al", 1.44, -1.5, 1.46], ["Al", 1.44, 1.47, -1.5], ["P", 2.75, -0.03, 2.77], ["P", 2.76, 2.77, -0.03], ["P", 2.76, -0.01, -2.78], ["P", -2.8, -0.01, 2.74], ["P", -0.03, 2.78, 2.77], ["P", 2.76, -2.81, -0.01], ["P", -2.81, 2.78, -0.01], ["P", -0.02, -2.82, 2.77], ["P", -2.79, -2.8, -0.03], ["P", -2.79, -0.03, -2.8], ["P", -0.03, -2.8, -2.8], ["P", -0.02, 2.78, -2.82]]}}}, "notes": {"on all the methods": ["Charges from +3 to −1 were calculated, in a supercell of 48 atoms whose images lie 9.5 Å apart. There, at one mean-value k-point, away from Γ, VASP relaxed 57 defect structures with PBEsol, and then, with r²SCAN, the best at each charge that the defect held. A relaxation stops, often at its first step in the second functional, once it is predicted to gain under 4 meV more in the first or 8 meV in the second (16 after its first step), and that gain is counted. One that runs out of steps may have up to 50 meV left. The size correction (after Kumagai and Oba) uses a static permittivity of 10.0. Of the structures in PBEsol, 28 began from random distortions, at charges of +3, +2, +1, 0 and −1. Where PBEsol left other forms near the best there, the lowest few were relaxed in r²SCAN too. Last, four in PBEsol began from the best structure of a nearby charge. That stage found no clearly lower state that is counted.", "Only the nearest neighbours are listed, so longer bonds may be left out.", "Every value leaves out spin–orbit coupling, which in r²SCAN narrows the host's gap by 0.02 eV (1%).", "The host was relaxed with its symmetry kept. On a coarser k-mesh that both codes took, VASP's gap with the supercell's PAW files differs from our DFT code's in HSE06 by +0.003 eV (+0.1%), and in DD-RSH-CAM by +0.009 eV (+0.4%).", "DD-RSH-CAM's share of exact exchange comes from the electronic permittivity in r²SCAN, and wasn't made self-consistent. Fitted to the screening in the random-phase approximation on r²SCAN's bands, its inverse range is 1.24 Å⁻¹.", "The search can still miss a lower structure. In 91 settled defects of a random sample, twelve further random starting structures at each charge that they held lowered the least energy at some Fermi level by over 0.1 eV in 11, in r²SCAN's first supercell. The median of those falls was 0.4 eV (17% of the gap), and the largest 1.9 eV. Counting unstable charges too, 27 of 424 states fell by over 0.1 eV. This record's values include no such further random structures.", "To scale any error here, 0.1 eV is 4.3% of this crystal's gap in HSE06. The tests and other runs of ours that the methods' notes cite mostly used earlier builds of the programs."], "on r²SCAN": ["Aligned by the mean electrostatic potential, HSE06's valence-band top lies 0.29 eV below r²SCAN's, and its conduction-band bottom 0.08 eV above r²SCAN's, whose gap is 1.94 eV with the supercell's settings. Unless it is said below, a deep level stays put while those edges move, so its depth changes by that edge's shift.", "With r²SCAN, VASP also relaxed the states that are stable or nearly so in a larger supercell, of 96 atoms whose images lie 13.4 Å apart, and corrected them likewise. That changed their energies by −0.17 eV at +2, −0.14 eV at +1, −0.07 eV at 0, −0.10 eV at 0 with the hole trapped and +0.02 eV at −1. The results include those changes, while the structures are the first cell's. Any other charge takes the change of the nearest one that was repeated without a trapped carrier. Counting from the valence-band top, the first cell alone gave (+2/+1) at 0.08 eV; (+1/0) at 0.54 eV; (0/−1) at 1.02 eV. A still larger cell might move (0/−1) by up to as much again, either way.", "The level (+1/0) isn't settled, since if the localised hole comes out too deep, it comes out too near the valence band. The crossing (+1/−1) doesn't depend on that, and lies 0.86 eV above the valence-band top. At the level (0/−1) the hole is localised on a single Sn (one with 3 Al and 1 Ga neighbours). Its energy is taken from the orbital that it empties, in the distorted cell with that orbital filled, since r²SCAN would spread it out, and moves with the valence-band top from r²SCAN to HSE06.", "At a charge of −1, it has 1 Ga at 2.51 Å and 3 Al at 2.54 Å, where P had 1 Ga at 2.37 Å and 3 Al at 2.37 Å. At a charge of +1, with two unpaired electrons and 45% of the atoms' spin on one Sn, it has 3 Al at 2.64 to 2.69 Å and 1 Ga at 2.65 Å, where P had 1 Ga at 2.37 Å and 3 Al at 2.37 Å. At a charge of +2, with three unpaired electrons and 47% of the atoms' spin on one Sn, it has 1 Ga at 2.70 Å and 3 Al at 2.75 Å, where P had 1 Ga at 2.37 Å and 3 Al at 2.37 Å. At a charge of 0 the defect has the localised hole. 46% of its orbital is on one Sn, with 15% in all on two Al and 12% in all on two P nearby. The Sn's bond to Ga, of 2.51 Å, lengthens by 0.02 Å, and its 3 bonds to Al, of 2.54 Å, lengthen by between 0.00 and 0.08 Å.", "These energies put the crystal 3 meV per atom above its competing phases of other formulas, which is within the functional's error, so it is taken as level with them, which narrows the chemical potentials' range or fixes them.", "The following capture's numbers are only for information, and aren't settled, since the carrier is loosely trapped, and in an earlier test in GaN such a one's emission came out 0.8 eV too low, or 23% of its gap. At a charge of 0 the defect can capture an electron from the conduction-band bottom, which frees 1.18 eV. The atoms then move, by 1.7 amu^½ Å in mass-weighted distance, and give 0.28 eV to phonons, so the emission peaks at 0.90 eV. That relaxation includes its change of +0.03 eV from the first supercell to the larger one in r²SCAN, since that cell changed the two charges' energies unequally. Of the first supercell's 0.25 eV, 0.06 eV is the correction for the cell's size, mostly for the ions' polarisation beyond it. The motion and its forces are only those within the cell. By the forces that set off that motion, the phonons' mean energy is 40 meV, and so the Huang–Rhys factor is 7.0. That makes the band 0.25 eV wide at half its height in the cold, and 0.31 eV at 300 K. The two states' parabolas cross 0.73 eV up, which is the classical barrier to capture without light. Any error in HSE06's gap passes into these energies.", "The spin isn't settled, since in the first supercell, with one unpaired electron the charge of +2 lies only about 0.08 eV higher than with three. That near the valence-band top, and at so high a charge, (+2/+1) may not lie in the gap at all, given the error of the correction for the cell's size.", "These numbers aren't settled, and are only for information. Counted from the valence-band top, the runs put the level (+1/0) at 0.59 eV.", "At a charge of +3, where it isn't stable, the last carriers may be the band's own, which only so small a cell holds near the defect. The size correction reaches 1.8 eV in the first supercell, so the energy at a charge of +3 is less sure. The level (+2/+1) lies inside r²SCAN's own valence band, and would leave the gap if it moved with that edge to HSE06's. In GaN, two holes that spread as far over their neighbours as this one still came out about 0.2 eV too deep, or 6% of its gap, in the larger supercell. The charge 0 is stable by only 0.27 eV, which is within this method's error, so it may not be stable at all.", "The chemical potentials rest on energies at 0 K in r²SCAN, by our DFT code, of the elements, the host and any competing phases, each relaxed within its symmetry and searched for lower magnetic states in small cells. Those phases were picked from lists of known and predicted crystals by earlier calculations and learned potentials' estimates, so one may have been missed. Unmeasured cells that seem to be only the host with a little of the guest weren't counted."], "on HSE06": ["Our DFT code then relaxed the perfect cell and eight of the defect's structures in HSE06, on the same lattice. The perfect cell's atoms hardly moved. The valence-band top and the gap of 2.31 eV are HSE06's by our DFT code for the crystal's own cell, whose atoms were relaxed likewise, but on a k-mesh and with its symmetry kept. That hardly changed the gap.", "At each structure's end our DFT code searched for a lower electronic state, with the net spin free. The atoms were held in that search, so it can miss a state that is lower only once they have moved. For the states that count it found none more than 0.03 eV lower.", "With r²SCAN, VASP also relaxed the states that are stable or nearly so in a larger supercell, of 96 atoms whose images lie 13.4 Å apart, and corrected them likewise. That changed their energies by −0.17 eV at +2, −0.14 eV at +1, −0.10 eV at 0 and +0.02 eV at −1. HSE06 wasn't run in that cell, and its energies at those charges are given the same changes. A still larger cell might move a level by up to as much again, either way. Any other charge takes the change of the nearest one that was repeated without a trapped carrier. Where its own hole is spread and not trapped, that state takes the change of the one without it.", "As the Fermi level rises through the gap, the defect's charge goes from +2 to +1, then 0, then −1. (+2/+1) lies 0.06 eV above the valence-band top and 2.24 eV below the conduction-band bottom. (+1/0) lies 0.51 eV above the valence-band top and 1.80 eV below the conduction-band bottom. (0/−1) lies 1.06 eV above the valence-band top and 1.24 eV below the conduction-band bottom.", "Counting from the valence-band top, the study from r²SCAN's energies, in the same gap, has (+2/+1) at 0.12 eV; (+1/0) unsettled at 0.59 eV; (0/−1) at 1.13 eV. That study's energy at a charge of 0 isn't plain r²SCAN's, whose self-interaction tends to spread a carrier. The trapped hole's energy is taken from its orbital, as calculated in the same structure without that carrier.", "At a charge of −1, it has 3 Al at 2.53 Å and 1 Ga at 2.53 Å, where P had 1 Ga at 2.37 Å and 3 Al at 2.37 Å. At a charge of 0, with one unpaired electron and 51% of the atoms' spin on one Sn and one Al, it has 1 Ga at 2.55 Å and 3 Al at 2.55 to 2.68 Å, where P had 1 Ga at 2.37 Å and 3 Al at 2.37 Å. At a charge of +1, with two unpaired electrons and 36% of the atoms' spin on one Sn, it has 3 Al at 2.63 to 2.72 Å and 1 Ga at 2.70 Å, where P had 1 Ga at 2.37 Å and 3 Al at 2.37 Å. At a charge of +2, with three unpaired electrons and 38% of the atoms' spin on one Sn, it has 1 Ga at 2.76 Å and 3 Al at 2.78 Å, where P had 1 Ga at 2.37 Å and 3 Al at 2.37 Å.", "The defect's own relaxation in HSE06 gained 0.02 eV at +3, 0.02 eV at +2, 0.01 eV at +1, 0.01 eV at 0 and 0.00 eV at −1. With self-interaction taken out, the study in r²SCAN traps a hole 1.13 eV from the valence-band top, at a charge of 0. Methods can differ by half an eV or more on such a carrier, even on one structure.", "At a charge of 0 the defect can capture an electron from the conduction-band bottom, which frees 1.24 eV. The atoms then move, by 2.0 amu^½ Å in mass-weighted distance, and give 0.34 eV to phonons, so the emission peaks at 0.91 eV. That relaxation includes its change of +0.03 eV from the first supercell to the larger one in r²SCAN, since that cell changed the two charges' energies unequally. Of the first supercell's 0.31 eV, 0.05 eV is the correction for the cell's size, mostly for the ions' polarisation beyond it. The motion and its forces are only those within the cell. By the forces that set off that motion, the phonons' mean energy is 39 meV, and so the Huang–Rhys factor is 8.6. That makes the band 0.27 eV wide at half its height in the cold, and 0.34 eV at 300 K. The two states' parabolas cross 0.61 eV up, which is the classical barrier to capture without light. Any error in HSE06's gap passes into these energies. Stiff modes rule the phonons' mean energy, so the Huang–Rhys factor is a lower bound. This hybrid's light, as it's calculated here, wasn't checked against measurement.", "That near the valence-band top, and at so high a charge, (+2/+1) may not lie in the gap at all, given the error of the correction for the cell's size."], "on DD-RSH-CAM": ["Our DFT code then relaxed the perfect cell and eight of the defect's structures in DD-RSH-CAM, on the same lattice. The perfect cell's atoms moved by up to 0.01 Å, which gained 0.01 eV, and the defect's structures were given the same moves beforehand. The valence-band top and the gap of 2.46 eV are DD-RSH-CAM's by our DFT code for the crystal's own cell, whose atoms were relaxed likewise, but on a k-mesh and with its symmetry kept. That widened the gap by 0.01 eV. DD-RSH-CAM's share of exact exchange falls from 100% at short range to 13% at long range, which is the inverse of the crystal's electronic permittivity, and is half way between at 0.4 Å.", "At each structure's end our DFT code searched for a lower electronic state, with the net spin free. The atoms were held in that search, so it can miss a state that is lower only once they have moved. For the states that count it found none more than 0.03 eV lower.", "With r²SCAN, VASP also relaxed the states that are stable or nearly so in a larger supercell, of 96 atoms whose images lie 13.4 Å apart, and corrected them likewise. That changed their energies by −0.17 eV at +2, −0.14 eV at +1, −0.10 eV at 0 and +0.02 eV at −1. DD-RSH-CAM wasn't run in that cell, and its energies at those charges are given the same changes. A still larger cell might move a level by up to as much again, either way. Any other charge takes the change of the nearest one that was repeated without a trapped carrier. Where its own hole is spread and not trapped, that state takes the change of the one without it.", "Counting from the valence-band top, the study from r²SCAN's energies, in HSE06's gap of 2.3 eV, has (+2/+1) at 0.12 eV; (+1/0) unsettled at 0.59 eV; (0/−1) at 1.13 eV. That puts (+2/+1) 2.19 eV and (0/−1) 1.18 eV below HSE06's conduction-band bottom. That study's energy at a charge of 0 isn't plain r²SCAN's, whose self-interaction tends to spread a carrier. The trapped hole's energy is taken from its orbital, as calculated in the same structure without that carrier.", "At a charge of −1, it has 1 Ga at 2.52 Å and 3 Al at 2.54 Å, where P had 3 Al at 2.37 Å and 1 Ga at 2.38 Å. At a charge of 0, with one unpaired electron and 51% of the atoms' spin on one Sn and one Al, it has 1 Ga at 2.56 Å and 3 Al at 2.56 to 2.68 Å, where P had 3 Al at 2.37 Å and 1 Ga at 2.38 Å. At a charge of +1, with two unpaired electrons and 36% of the atoms' spin on one Sn, it has 3 Al at 2.64 to 2.72 Å and 1 Ga at 2.71 Å, where P had 3 Al at 2.37 Å and 1 Ga at 2.38 Å. At a charge of +2, with three unpaired electrons and 38% of the atoms' spin on one Sn, it has 1 Ga at 2.77 Å and 3 Al at 2.78 Å, where P had 3 Al at 2.37 Å and 1 Ga at 2.38 Å.", "The defect's own relaxation in DD-RSH-CAM gained 0.02 eV at +3, 0.02 eV at +2, 0.01 eV at +1, 0.01 eV at 0 and 0.00 eV at −1. With self-interaction taken out, the study in r²SCAN traps a hole 1.13 eV from the valence-band top, at a charge of 0. Methods can differ by half an eV or more on such a carrier, even on one structure.", "The atoms then move, by 2.0 amu^½ Å in mass-weighted distance, and give 0.34 eV to phonons, so the emission peaks at 0.94 eV. That relaxation includes its change of +0.03 eV from the first supercell to the larger one in r²SCAN, since that cell changed the two charges' energies unequally. Of the first supercell's 0.31 eV, 0.05 eV is the correction for the cell's size, mostly for the ions' polarisation beyond it. The motion and its forces are only those within the cell. By the forces that set off that motion, the phonons' mean energy is 39 meV, and so the Huang–Rhys factor is 8.8. That makes the band 0.27 eV wide at half its height in the cold, and 0.34 eV at 300 K. The two states' parabolas cross 0.65 eV up, which is the classical barrier to capture without light. Any error in DD-RSH-CAM's gap passes into these energies. Stiff modes rule the phonons' mean energy, so the Huang–Rhys factor is a lower bound. This hybrid's light, as it's calculated here, wasn't checked against measurement.", "That near the valence-band top, and at so high a charge, (+2/+1) may not lie in the gap at all, given the error of the correction for the cell's size."]}, "run_times": ["HSE06 single point, with a search for lower states, in our DFT code, 2 runs (48 atoms): 38 to 61 s each on 8 vCPUs (AMD EPYC, Intel Xeon).", "HSE06 relaxation, with a search for lower states, in our DFT code, 9 runs (48 atoms): 26 to 266 s each on 8 vCPUs (AMD EPYC, Intel Xeon).", "HSE06 band edges of the host in our DFT code (8 atoms): 6 s on 16 vCPUs (AMD EPYC).", "HSE06 relaxation of the host's own cell in our DFT code (8 atoms): 13 s on 8 vCPUs (AMD EPYC).", "HSE06 band edges of the host in our DFT code (8 atoms): 11 s on 8 vCPUs (AMD EPYC).", "DD-RSH-CAM single point, with a search for lower states, in our DFT code, 2 runs (48 atoms): 48 to 70 s each on 8 vCPUs (AMD EPYC).", "DD-RSH-CAM relaxation, with a search for lower states, in our DFT code, 9 runs (48 atoms): 40 to 749 s each on 8 vCPUs (AMD EPYC, Intel Xeon).", "DD-RSH-CAM band edges of the host in our DFT code (8 atoms): 5 s on 16 vCPUs (AMD EPYC).", "DD-RSH-CAM relaxation of the host's own cell in our DFT code (8 atoms): 17 s on 8 vCPUs (AMD EPYC).", "DD-RSH-CAM band edges of the host in our DFT code (8 atoms): 25 s on 8 vCPUs (Intel Xeon).", "HSE06 single point of a reference in our DFT code, 2 runs (2 to 4 atoms): 9 to 12 s each on 8 vCPUs (AMD EPYC).", "r²SCAN single point, with a search for lower states, in our DFT code, 5 runs (48 atoms): 26 to 69 s each on 8 vCPUs (AMD EPYC, Intel Xeon).", "r²SCAN single point of a reference in our DFT code, 2 runs (2 to 4 atoms): 3 to 5 s each on 8 vCPUs (AMD EPYC)."]}